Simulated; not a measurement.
{"formula": "Pb3V2O8", "space_group": "P2_1/c", "property": "large polarons", "method": {"name": "r²SCAN, by Fröhlich's model and Feynman's solution of it, from the band masses, the Born charges and the vibrations at Γ", "program": "dft", "known_error": "In our tests on six simple semiconductors and halides, the electrons' coupling lay within 20% of the value that follows from measurements in five (listed by Devreese, arXiv:cond-mat/0004497) and was half of it in CuCl (whose measured phonon we took from memory), and holes, edges of d or f bands and compounds of Pb, Bi or Po weren't tested."}, "notes": ["Spin–orbit coupling is left out. Where an edge is made of the levels of Pb, other than s levels, it can change that carrier's mass severalfold, and the other values change with the mass.", "Masses are in electron masses, at the polar phonons' energy from each band edge, and α is the Fröhlich coupling. The model leaves out short-range forces, which can trap a carrier whatever its α.", "Here k is in the reciprocal vectors of the cell that is given.", "The remaining notes are on the crystal's structure and ground state.", "In our tests on thirteen oxides of pentavalent V, the gap in r²SCAN was from 13% narrower than the measured one to 30% wider, and more often wider.", "With spin–orbit coupling a gap in r²SCAN is usually too narrow, so it needn't be nearer the real one than the gap without."], "structure": {"cell": {"a": 7.459, "b": 6.332, "c": 9.411, "beta": 114.83}, "sites": [["Pb", "2a", 0, 0, 0], ["Pb", "4e", 0.3849, 0.0989, 0.7889], ["V", "4e", 0.2038, 0.5195, 0.9027], ["O", "4e", 0.036, 0.044, 0.7245], ["O", "4e", 0.2464, 0.1993, 0.524], ["O", "4e", 0.2772, 0.7381, 0.0176], ["O", "4e", 0.3309, 0.0259, 0.2878]], "relaxed_in": "r²SCAN", "starting_structure": "a calculated one from the Materials Project"}, "values": {"electron_frohlich_coupling": 6.17, "electron_polaron_binding_meV": null, "electron_polaron_mass_m_e": null, "hole_frohlich_coupling": null, "hole_polaron_binding_meV": null, "hole_polaron_mass_m_e": null, "mean_longitudinal_polar_phonon_meV": 34}, "ground_state": {"method": "r²SCAN", "program": "dft", "energy_above_hull_meV_per_atom": 0, "magnetic_order": "none"}, "notes_on_the_results": {"notes": ["ε∞ is 4.99 and ε₀ is 46.6, and 1/ε∞ − 1/ε₀, as a mean over directions, is 0.176. The longitudinal polar modes that screen most lie between 16 and 110 meV. One mean stands for them only roughly.", "Electrons, at a point near k = (0.18, 0, 0.1): the conductivity mass is 2.5, and α uses ⟨√m⟩² = 2.6. Summed over the polar modes, α is 6.17, and with a mean phonon of 34 meV the length √(ħ/2mω) is 6.6 Å. The polaron is bound by 238 meV, and its mass is 21. The polaron's binding and mass count as no value, since so strongly coupled a carrier may well trap itself and hop, which a large polaron's model doesn't describe.", "Holes, at the zone-boundary point k = (0.5, 0, 0): the conductivity mass is 3.1, and α uses ⟨√m⟩² = 2.5. Summed over the polar modes, α is 6.11, and with a mean phonon of 34 meV the length √(ħ/2mω) is 6.6 Å. The polaron is bound by 236 meV, and its mass is 31. With the band's anisotropy, the coupling adds to the polaron's mass, to first order, as α = 7.35 would in a round band. By direction and band, the masses run from about 1.2 to 8.3 or more, so one mass stands for them only roughly. The polaron's binding and mass are unsure, since so strongly coupled a carrier may well trap itself and hop, which a large polaron's model doesn't describe. Many carriers would lie further from the edge than the band was followed, so the conductivity mass and the polaron's mass are rough. None of these numbers for the holes counts as a value, since in r²SCAN another valley at a point near k = (0, 0.12, 0), or a flat stretch of the band, lies within 0.05 eV of their edge, and the model leaves that out.", "Each band within 0.12 eV of an edge is calculated out to 0.4 Å⁻¹ from it, and interpolated smoothly between the calculated directions. The conductivity mass is from the carriers' mean squared speed in those bands, by Boltzmann's weights. Their kT is set to two fifths of the phonons' energy, so that a parabolic band's current would be carried at that energy.", "For the coupling and the range of masses, a band is taken as a parabola in each direction, which understates α and the polaron's mass where it flattens further out. Where it doesn't reach the phonons' energy, the parabola is fitted where it comes nearest to that, and is rough. In the coupling, a split-off band counts by its Boltzmann factor at 300 K, or is left out if it's over 0.04 eV away and flat in some direction. A polaron's mass is the conductivity mass times the factor that Feynman's whole solution gives for the ellipsoid that best fits its band."]}, "run_times": {"this_property": ["r²SCAN DFPT Γ-point phonons, permittivity and Born charges with their ground state (26 atoms, 24 k-points, further k-points of its own for the field's response): 3.3 min on 4 vCPUs (AMD EPYC 9R45).", "r²SCAN DFPT Γ-point phonons with their ground state (26 atoms, 100 k-points): 5.8 min on 16 vCPUs (Intel Xeon).", "r²SCAN single point with band energies, 2 runs (26 atoms, 24 k-points): 32 s (bands at 105 k-points) and 44 s (bands at 197 k-points) on 16 vCPUs (Intel Xeon).", "r²SCAN single point with band energies, 3 runs (26 atoms, 24 k-points): from 25 s (bands at 1 k-point) to 38 s (bands at 10 k-points) on 4 vCPUs (Intel Xeon), summing to 93 s.", "Together these used 2.2 vCPU-hours."]}}